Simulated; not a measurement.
{"what": "Modifying a surface, as before an etch: added S, on bare RuAl(110)", "coverage": "4 S atoms in the cell, which is 4.0 per nm², or 1/2 for each (1×1) cell of the unreconstructed face", "series": "The coverage changes, through 1, 4, 8, 12 and 16 in the cell.", "method": "Plane-wave PAW DFT in our DFT code, with a smooth cutoff centred on 570 eV, a Γ-centred 3×3 mesh, a dipole correction, and Gaussian smearing of 0.2 eV, extrapolated to zero. Slabs and gases were relaxed in r²SCAN+rVV10. RPBE and rev-vdW-DF2 are single points on the r²SCAN+rVV10 structures and lattice, and of those only rev-vdW-DF2 has dispersion. The cell keeps the untreated lattice, so a modified layer can be strained. Energies have no zero-point, thermal or spin–orbit terms, and none is a barrier. Each slab's energy had a search for lower electronic states, spin-polarised ones included. Each gas is the lowest of a few shapes, in each functional's own lowest spin, which needn't be the measured ground state.", "starting_surface": "Al₃₂Ru₃₂, over 100.2 Å². The slab was cut from the bulk crystal, with 4 atomic layers. The lowest 2 are held at the bulk's places. In r²SCAN+rVV10 this slab is slightly lower with weak magnetic moments, which may be an artefact of the functional.", "search": "Basin hopping with short anneals, on the learned potentials PET-MAD-XS and PET-MAD-S (1.6), which have no spin, tried 8,699 structures, with the added atoms on the surface, in its bonds and beneath it. The lowest structures with other added elements were also tried here, first on a learned potential. The surface's own atoms could move, but none was added or lost. A structure didn't count if a molecule had come off, if two like added atoms had bonded, if one lay among the held atoms, or if it stood over 6 Å above the starting top. DFT calculated 16 of them and relaxed 5, with PET-MAD-S choosing the optimiser's steps. The lowest in this cell needn't be the real surface's form, nor one that it can reach.", "known_errors": "This kind's check against measurements passed for structures, and missed for energies and levels. In r²SCAN+rVV10, 25 bond lengths of adatoms on metals, Si and Ge were off by a mean 1.3% (0.03 Å), and the commonest site was right in all 30 layers, though for I on Ni(100) the lowest structure was a rebuilt one, and not the measured overlayer. It overbound H, O, Cl and I on metals by a mean 12% of the bond to the free atom (0.41 eV in 14 cases, against a mark of 8%), and by 28% in the four with a halogen. On those 14, rev-vdW-DF2 erred by 12% and RPBE by 5%. They take the lowest calculated coverage, which can be below the measured one. In r²SCAN+rVV10, eight changes of a work function, ionisation energy or electron affinity were off by a mean 38% (0.51 eV, against a mark of 25%), and 11 of 12 measured signs were right. The largest error was 87% (2.6 eV), for O on diamond, where the search found a rebuilt layer that the real surface needn't have. Against nine measured enthalpies of reactions among main-group gases, the bare electronic energies were off by a mean 2% (0.16 eV) in r²SCAN+rVV10, 8% in RPBE, 5% in rev-vdW-DF2 and 2% in HSE06. Against four of tungsten's fluorides, which also lack spin–orbit coupling, r²SCAN+rVV10 overbound by a mean 7% (0.9 eV). Removal energies haven't been checked against measurements, and aren't etch rates. They can jump by several eV between coverages, with how well the hole heals. Of about 1,600 whose remaining atoms another calculation also reached, a fifth were over 10% lower with the rest in its lowest known form. RPBE's removal energies can be far below the others'. In one test each on Si, TiN and HfO₂, relaxing the slabs in RPBE at its own volume raised them by 1, 5 and 19% (up to 0.65 eV), which closed under a fifth of that difference. A second search, twice as hard and from another seed, ended over 0.05 eV a cell above or below the first in 3 of 78 plain overlayers, and in 33 of 76 rebuilt layers. Those 33 differed by a median 3% of the mean reaction energy (0.04 eV), and four by over 10%. On the same structures and one k-point, VASP differed from our DFT code by a mean 0.7% in both 173 reaction energies (0.01 eV) and 100 removal energies (0.03 eV).", "doubts": ["Some of these results are doubtful; see the notes after them."], "lowest_structure_in_r²SCAN+rVV10": "The added atoms lie on the surface, and break none of its back bonds.", "reaction_energies_eV (negative is downhill)": [{"reaction": "1/2 S₂(g) → S(surface)", "mean_from_the_starting_surface": {"r²SCAN+rVV10": -3.19, "RPBE": -2.5, "rev-vdW-DF2": -3.0}, "methods_on_its_sign": "they agree", "mean_from_1_to_4_in_the_cell": {"r²SCAN+rVV10": -3.24, "RPBE": -2.54, "rev-vdW-DF2": -3.04}}, {"reaction": "S(g) → S(surface)", "mean_from_the_starting_surface": {"r²SCAN+rVV10": -5.62, "RPBE": -4.85, "rev-vdW-DF2": -5.46}, "methods_on_its_sign": "they agree"}, {"reaction": "H₂S(g) → S(surface) + H₂(g)", "mean_from_the_starting_surface": {"r²SCAN+rVV10": -2.37, "RPBE": -1.74, "rev-vdW-DF2": -2.23}, "methods_on_its_sign": "they agree"}], "taking_off_an_atom": {"about": "The energy to take one atom of the surface into the gas, alone or with ligands from within 5 Å. PET-MAD-S ranked up to 12 unlike atoms that have enough within that reach, mostly with only their own and the nearest others, and DFT relaxed what the easiest of those left behind. That had no further search, so each value is an upper bound on its reaction's energy in this cell. A lone atom was taken from a modified site. Bonds and moves are net changes, since a like atom can drop into the hole. Only these products were tried.", "from_this_surface": [{"leaves_as": "Ru(g)", "its_unpaired_electrons_in_r²SCAN+rVV10": 4, "energy_eV": {"r²SCAN+rVV10": 7.95, "RPBE": 7.14, "rev-vdW-DF2": 8.23}, "methods_on_the_sign": "they agree", "bonds_cut": {"Al–Ru": 6, "Ru–S": 1}, "atoms_tried": 1, "largest_move_of_the_rest_Å": 0.76, "doubts": ["Some of these results are doubtful; see the notes after them."], "notes_on_the_results": {"doubts": ["It's magnetic in r²SCAN+rVV10 (3.1 μB over all atoms) but hardly or not at all in RPBE, so that may be r²SCAN's known excess of magnetism."]}}], "from_the_starting_surface": [{"leaves_as": "Ru(g)", "its_unpaired_electrons_in_r²SCAN+rVV10": 4, "energy_eV": {"r²SCAN+rVV10": 7.37, "RPBE": 6.73, "rev-vdW-DF2": 7.73}, "methods_on_the_sign": "they agree", "bonds_cut": {"Al–Ru": 6}, "atoms_tried": 1, "largest_move_of_the_rest_Å": 0.07, "doubts": ["Some of these results are doubtful; see the notes after them."], "notes_on_the_results": {"doubts": ["It's magnetic in r²SCAN+rVV10 (4.3 μB over all atoms) but hardly or not at all in RPBE, so that may be r²SCAN's known excess of magnetism."]}}]}, "the_modified_layer": {"about": "All in r²SCAN+rVV10, as means over each group. For the surface's own atoms, two numbers are the values before and after the modification. Bonds are judged by distance. A back bond joins two of the starting surface's atoms, other than H and terminal groups, and counts as broken once it's 25% longer or another atom has gone into it. ICOHP (more negative for a stronger covalent bond, and not a bond energy) and the bond order ICOBI come from our DFT code's own, still provisional projection, and compare only between bonds of the same elements. Bader's charges are left out where their basins are in doubt. Löwdin's depend on the projection, and show only trends.", "added_atoms": [{"atoms": "4 S, bonded to 1 Al and 2 Ru", "height_over_those_Å": 1.63, "Bader_charge_e": -0.75, "Löwdin_charge_e": -0.06, "S–Ru": {"length_Å": 2.268, "ICOHP_eV": -3.45, "ICOBI": 0.59}, "S–Al": {"length_Å": 2.42, "ICOHP_eV": -4.03, "ICOBI": 0.53}}], "lowest_and_highest_added_atom_over_the_starting_top_Å": [1.68, 1.69], "mean_distance_to_the_nearest_like_added_atom_Å": {"S": 3.51}, "the_surface's_atoms": [{"atoms": "2 Al, bonded to 2 S of the added atoms", "rise_Å": 0.03, "Bader_charge_e": [1.72, 2.17], "change_of_Löwdin_charge_e": 0.2, "back_bonds_an_atom": {"before": 6.0, "kept": 6.0}, "kept_back_bonds": {"to": "Ru", "length_Å": [2.574, 2.608], "ICOHP_eV": [-1.89, -1.46], "ICOBI": [0.346, 0.228]}}, {"atoms": "8 Ru, bonded to 1 S of the added atoms", "rise_Å": 0.07, "Bader_charge_e": [-1.83, -1.5], "change_of_Löwdin_charge_e": 0.05, "size_of_the_Hirshfeld_moment_μB": [0.3, 0.01], "back_bonds_an_atom": {"before": 6.0, "kept": 6.0}, "kept_back_bonds": {"to": "Al", "length_Å": [2.577, 2.603], "ICOHP_eV": [-1.94, -1.76], "ICOBI": [0.367, 0.303]}}], "broken_back_bonds_in_the_cell": 0, "the_cell's_net_and_summed_absolute_moments_μB": {"before": [0.01, 6.2], "after": [2.61, 3.0], "note": "2.9 of that last sum lies on the held atoms at the slab's back, and not in the modified layer."}}, "levels_eV": {"work_function_before_and_after": {"r²SCAN+rVV10": [4.83, 5.22], "RPBE": [4.58, 4.97], "rev-vdW-DF2": [4.93, 5.24]}, "its_change": {"r²SCAN+rVV10": 0.39, "RPBE": 0.39, "rev-vdW-DF2": 0.31}}, "other_structures": {"others_that_r²SCAN+rVV10_relaxed_to_within_0.01_to_0.2_eV_a_cell": 1, "some_with_other_sites_or_bonds (which needn't be the next lowest)": [{"r²SCAN+rVV10_energy_above_this_one_eV_a_cell": 0.14, "added_atoms": "4 S bonded to 2 Ru. Broken bonds of the surface's own: 0."}]}, "structure": {"about": "Relaxed in r²SCAN+rVV10, in Cartesian Å, and without its 32 deepest atoms.", "cell": [[11.907, 0.0, 0.0], [-5.954, 8.42, 0.0], [0.0, 0.0, 26.0]], "added": ["S 1.49 4.56 9.98", "S 7.44 4.57 9.98", "S -4.46 8.08 9.98", "S 1.49 8.06 9.98"], "others": ["Ru 5.90 4.18 8.36", "Ru -2.92 4.18 8.36", "Ru -0.06 4.18 8.36", "Ru 3.03 4.18 8.36", "Ru 11.85 0.03 8.36", "Ru 3.03 0.03 8.36", "Ru 5.90 0.03 8.36", "Ru 8.99 0.03 8.36", "Al -4.46 6.32 8.31", "Al 1.49 6.31 8.31", "Al 10.42 2.11 8.29", "Al 4.47 2.11 8.29", "Al -1.49 6.31 8.27", "Al 4.47 6.31 8.27", "Al 1.49 2.10 8.21", "Al 7.44 2.10 8.21", "Ru 0.01 6.31 6.23", "Ru 2.97 6.31 6.23", "Ru -2.99 6.31 6.23", "Ru 5.96 6.31 6.23", "Al 7.44 0.01 6.22", "Al 7.44 4.20 6.22", "Al 1.49 0.01 6.22", "Al 1.49 4.20 6.22", "Ru 2.98 2.11 6.19", "Ru 0.00 2.10 6.19", "Ru 5.95 2.10 6.19", "Ru 8.93 2.10 6.19", "Al -1.49 4.22 6.13", "Al 4.47 4.22 6.13", "Al 4.47 8.41 6.13", "Al -1.49 8.41 6.13"]}, "notes_on_the_results": {"doubts": ["It's magnetic in r²SCAN+rVV10 (3.0 μB over all atoms) but hardly or not at all in RPBE, so that may be r²SCAN's known excess of magnetism.", "Of the starting surface: It's magnetic in r²SCAN+rVV10 (6.2 μB over all atoms) but hardly or not at all in RPBE, so that may be r²SCAN's known excess of magnetism."]}, "run_times": ["r²SCAN+rVV10 relaxation of the starting surface in our DFT code, with other functionals' single points (64 atoms): 1,956 s on 16 vCPUs (AMD EPYC).", "r²SCAN+rVV10 relaxations of a gas in our DFT code, with other functionals' single points, 5 runs (1 to 3 atoms): 29 to 671 s each on 8 vCPUs (AMD EPYC).", "relaxations with the treatment undone, on the learned potential PET-MAD-S (1.6): 37 s on 32 vCPUs (AMD EPYC).", "r²SCAN+rVV10 relaxations of the surfaces that products leave behind, in our DFT code, with other functionals' single points, 2 runs (63 to 67 atoms): 566 to 829 s each on 32 vCPUs (AMD EPYC).", "basin hopping on the learned potentials PET-MAD-XS and PET-MAD-S (1.6), 2 runs (68 atoms): 525 to 580 s each on 16 vCPUs (AMD EPYC).", "r²SCAN+rVV10 relaxations of a coverage's candidates in our DFT code, with other functionals' single points (68 atoms): 2,598 s on 32 vCPUs (AMD EPYC).", "relaxations with a learned potential, and not DFT, 2 runs (68 atoms): 1 s each on one shared H100."]}